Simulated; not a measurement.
{"formula": "Te", "space_group": "P3_121", "property": "point defect", "of": {"defect": "interstitial Cu"}, "method": {"name": "HSE06 supercell at one k-point, with the atoms relaxed from where r²SCAN+rVV10 left them after a search in PBEsol, and corrected for its size, with r²SCAN+rVV10's changes of energy in a larger supercell of 117 atoms", "program": "VASP 6.6.1, with our DFT code for the band gap and the permittivities, our DFT code for the step to the valence-band top and the gap's change on relaxing, and pydefect 0.10.1 for the correction", "known_error": "This sort of defect wasn't checked systematically, but donors' levels deeper than 0.1 eV were 0.3 eV from measured ones on average, and anion vacancies' 0.5 eV; those tests had no larger supercell and no relaxation in the hybrid. Any check of this hybrid's levels against measurement, here or in the notes, used r²SCAN's step from the supercell's highest filled level to the valence-band top. None was repeated with the hybrid's own step, which is used here. That step is calculated in our DFT code, and is taken to be the same in VASP."}, "notes": ["Where Cu has a partly filled d or f shell, its levels are less sure, since its starting structures and spins are r²SCAN's, and a hybrid too can misplace such a shell.", "Only the nearest neighbours are listed, so longer bonds may be left out.", "A shallow level's depth isn't the hybrid's own, since the model takes its mass and permittivity from the study in r²SCAN.", "The remaining notes are on the crystal's structure and ground state.", "The ground state's two gaps alone don't show whether spin–orbit coupling has inverted the bands.", "With spin–orbit coupling a gap in r²SCAN+rVV10 is usually too narrow, unless the bands are inverted, so it needn't be nearer the real one than the gap without."], "caution": "The crystal's structure or ground state is in some doubt; see the notes after the results.", "structure": {"cell": {"a": 4.466, "c": 5.949}, "sites": [["Te", "3a", 0.2649, 0, "1/3"]], "relaxed_in": "r²SCAN+rVV10", "starting_structure": "a measured one from the Crystallography Open Database"}, "values": {"host_band_gap_eV": 0.6, "stable_charges": [1, 0], "transition_levels": [{"charges": "+1/0", "above_valence_band_eV": 0.6, "below_conduction_band_eV": 0.0, "kind": "shallow donor"}]}, "ground_state": {"method": "r²SCAN+rVV10", "program": "our DFT code", "energy_above_hull_meV_per_atom": 0, "magnetic_order": "none"}, "notes_on_the_results": {"notes": ["Charges from +3 to −1 were calculated, in a supercell of 54 atoms whose images lie 13.4 Å apart. There, at one mean-value k-point, away from Γ, VASP relaxed six defect structures with PBEsol, and then, with r²SCAN+rVV10, the best at each charge that the defect held. A relaxation stops, often at its first step in the second functional, once it is predicted to gain under 4 meV more in the first or 8 meV in the second, and that gain is counted. One that runs out of steps may have up to 50 meV left. The size correction (after Kumagai and Oba) uses a static permittivity of 38 to 54 by axis. Across a direct gap of only 0.34 eV that permittivity may be too large, and so the correction too small.", "VASP then relaxed the perfect cell and three of the defect's structures in HSE06, on the same lattice but without dispersion forces. The perfect cell's atoms moved by up to 0.04 Å, which gained 0.27 eV, and the defect's structures were given the same moves beforehand. The valence-band top is the perfect cell's highest level, moved by HSE06's own step from its k-point to the true top, and the gap of 0.6 eV is HSE06's by our DFT code. These values leave out spin–orbit coupling, which narrows the ground state's gap by 0.18 eV. The step from the perfect cell's highest filled level to the valence-band top is 0.35 eV, by two HSE06 runs in our DFT code: the relaxed perfect supercell at its one k-point, and the crystal's own cell on a k-mesh, with its atoms given that part of the supercell's moves which keeps the crystal's symmetry. Having only one k-point shifts that level, usually downwards through the exact exchange, and counting the step from it cancels that error.", "With r²SCAN+rVV10, VASP also relaxed the states that are stable or nearly so in a larger supercell, of 117 atoms whose images lie 17.2 Å apart, and corrected them likewise. That changed their energies by 0.00 eV at +1. HSE06 wasn't run in that cell, and its energies at those charges are given the same changes.", "As the Fermi level rises through the gap, the defect's charge goes from +1 to 0. (+1/0) is shallow: no deeper state of its electron was found, and a hydrogen-like model with a calculated band mass of 0.11 free-electron masses binds it by under 0.01 eV. No negative state was found to be stable in the gap (though the crossing (+1/−1) lies only 0.14 eV inside the conduction band).", "Counting from the valence-band top, the study from r²SCAN+rVV10's energies, in the same gap, has (+1/0) shallow, under 0.01 eV from the conduction-band bottom by a hydrogen-like model.", "At a charge of +1, it has 6 Te at 2.61 to 2.87 Å.", "The defect's own relaxation in HSE06 gained 0.02 eV at +1, 0.07 eV at 0 and 0.20 eV at −1.", "The remaining notes are on the crystal's structure and ground state.", "Learned potentials relaxed some other structures of this formula and put them higher, and DFT didn't calculate them, so one may still be lower.", "In r²SCAN+rVV10, a gap as narrow as this crystal's is often half the real one, or less."]}, "run_times": {"this_property": ["Our DFT code, r²SCAN single point, 2 runs (3 atoms): 4 s (100 k-points) and 4 s (525 k-points) on 4 vCPUs.", "Our DFT code, r²SCAN single point with band energies, 5 runs (3 atoms): from 6 s (288 k-points, bands at 14 k-points) to 12 s (288 k-points, bands at 132 k-points) on 4 vCPUs, summing to 43 s.", "Our DFT code, HSE06 single point with band energies (3 atoms, 144 k-points, bands at 3 k-points): 27 s on 16 vCPUs (AMD EPYC).", "Our DFT code, r²SCAN DFPT Γ-point phonons, permittivity and Born charges with their ground state (3 atoms, 525 k-points, 972-point k-mesh for the density and further k-points of its own for the field's response): 2.9 min on 4 vCPUs (Intel Xeon Platinum 8259CL).", "pydefect, finite-size charge corrections, 9 runs: 2 to 3 s each on 4 vCPUs (AMD EPYC), summing to 22 s.", "Our DFT code, HSE06 single point of the perfect supercell for the step to the valence-band top (54 atoms, 1 k-point): 19 s on 16 vCPUs (Intel Xeon).", "Our DFT code, HSE06 single point with band edges, on the relaxed atoms, for the step to the valence-band top (3 atoms, 245 k-points): 10 s on 16 vCPUs (Intel Xeon).", "Our DFT code, HSE06 single point with band edges for the step to the valence-band top (3 atoms, 245 k-points): 51 s on 16 vCPUs (Intel Xeon).", "Its runs, timed or not, include those on the perfect crystal, and the semilocal search for the defect's structures."]}}